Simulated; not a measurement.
{"material": "Im-3m Cr(110) on Pnma Ru₂Si(010)", "family": "joints between two conductors", "design": {"substrate": "Ru2Si", "film": "Cr", "fit": 1}, "method": "One abrupt interface between two stoichiometric slabs in vacuum, at 0 K, with the film strained to the substrate. Indices are on the axes of each space group's standard setting. Each crystal was relaxed beforehand in r²SCAN+rVV10 in VASP. The learned potential PET-MAD ranked its faces and endings, and with D3 chose the arrangement, and but for magnetic metals and some other magnets set the film's thinning and inner displacements and each slab's far face, which DFT holds as they are. r²SCAN+rVV10 in our DFT code (PAW, 480 eV, dipole correction) relaxed up to 6 Å on each side of the interface, and the same atoms of each slab alone, for up to three pairs of endings. The values are those of the pair with the highest work of separation less the cost of its two cuts, which is the potential's less what the bare slabs gain in DFT.", "check_against_measurements": {"summary": "The works were compared with published values for 30 pairs. The 6 pairs of solid elements, whose values rest on estimated surface energies, were 0.27 J/m² off (root mean square), but the 24 of a metal on a carbide, nitride or boride, mostly measured as liquid drops and then raised by 28% (the median by which the solid metals' calculated surface energies exceed their liquids' measured surface tensions), were 1.3 J/m² too high on average, and their differences hardly beat predicting none (1.15 against 1.26 J/m²). The work functions of 41 faces, nearly all of elements, were 0.31 eV off, and 0.11 eV too low on average. Works between other compounds, and the distance, are unchecked. About a fifth of the library was added after this comparison: most of its magnets, ordered alloys and semimetals, every crystal of over 24 atoms, and those with Pr, Nd or a noble gas.", "properties": {"work of separation": {"bar": "missed, with an error in a change of 1.18 J/m², against a bar of 0.45 and 1.44 for predicting no change", "least_change_taken_as_resolved": "1.45 J/m²"}, "contact potential": {"bar": "missed, with an error in a change of 0.41 eV, against a bar of 0.30 and 0.82 for predicting no change", "least_change_taken_as_resolved": "0.45 eV"}}}, "warnings": ["r²SCAN makes chromium's moments several times too large, and its real order is a spin-density wave, so these values needn't be real chromium's.", "Chromium's calculated lattice constant is 2.3% over the measured one, so the strains aren't real chromium's.", "Nothing tests how far the two crystals would react in time, or whether this interface could be grown. Other faces, endings or oxygen contents can give very different values."], "substrate": {"formula": "Ru2Si", "space_group": "Pnma", "lattice_lengths_A": [5.26, 4.004, 7.383], "face": "(010)", "cells_in_the_ending": 1, "outer_planes_before_relaxing": "Ru₄Si₂, Ru₄Si₂ at 2.0 Å", "on_the_relaxed_bare_face": "each element's outermost atom lies at a depth of 0.0 Å for Si and 0.0 Å for Ru", "bare_work_function_eV": 4.88}, "film": {"formula": "Cr", "space_group": "Im-3m", "lattice_lengths_A": [2.951, 2.951, 2.951], "face": "(110)", "cells_in_the_ending": 1, "outer_planes_before_relaxing": "Cr₂, Cr₂ at 2.1 Å", "space_group_note": "The group is that without the spins. The cell was relaxed in a magnetic order of lower symmetry.", "note": "The lattice lengths are the unstrained crystal's, and the bare levels the strained film's.", "bare_work_function_eV": 4.58}, "fit": "3 cells of Cr(110) on 1 of Ru₂Si(010), with [1-11] along [100], in 38.8 Å² and 72 atoms; the film is strained by +2.9% and +2.1% in the plane and −2.8% along its normal", "values": {"work_of_separation_J_per_m2": 4.99, "shortest_distance_across_A": 2.46, "contact_potential_eV": -0.3}, "standard_errors": {}, "definitions": {"work_of_separation_J_per_m2": "The energy to part the interface into two relaxed slabs, with the film still strained.", "shortest_distance_across_A": "The shortest distance between an atom of the substrate and one of the film.", "contact_potential_eV": "The film's work function less the substrate's, on the bare faces that join."}, "search": ["the learned potential PET-MAD, with D3's dispersion, relaxed 32 placings, and has a work of separation of 6.50 J/m² for this one", "Ru₂Si ends, before relaxing and in one cell of its face, in Ru₄Si₂, Ru₄Si₂ at 2.0 Å", "Cr ends, before relaxing and in one cell of its face, in Cr₂, Cr₂ at 2.1 Å", "the potential has no spin, and was given V in place of Cr", "in the search, magnetic Cr kept its bulk's structure throughout"], "other_endings": [], "bonding": "shortest distance across 2.46 Å (Cr–Ru, the film's atom first); contacts within 1.17 times their covalent radii and 0.7 Å of both atoms' shortest: Cr–Ru 38.6 per nm² at 2.46–3.10 Å, Cr–Si 15.4 per nm² at 2.53–2.85 Å", "magnetism": ["bulk Cr is antiferromagnetic, with 2.7 µB on Cr, which came lowest from 3 collinear starts in VASP's r²SCAN before it was relaxed, by 293 meV for each magnetic atom; longer and non-collinear orders weren't tried, and the real crystal's may differ", "in our DFT code's spheres, which differ from VASP's, its magnetic atoms nearest the interface have 2.2 to 2.7 µB on Cr, against 3.1 µB on Cr at the bare face; inside the slab they have 2.6 µB on Cr", "Cr's cells are counted as magnetic ones, and its slab's moments needn't cancel", "with spins started as in the bulk, the joined cell has 0.9 µB, and its parts 0.0"], "moments_of_the_structures_atoms_bohr_magnetons": [0.02, 0.02, -0.01, -0.0, 0.0, 0.0, 0.0, -0.0, 0.01, 0.01, -0.0, 0.0, 0.0, 0.01, 0.01, 0.0, -0.0, 0.0, -0.02, -0.01, -0.02, -0.01, 0.0, -0.0, -0.0, 0.02, -0.01, -0.01, 0.01, -0.01, -0.05, 0.28, 0.05, 0.13, -0.03, -0.01, 3.1, -3.1, 2.59, -2.59, 2.58, -2.58, 2.61, -2.6, 2.54, -2.56, 2.47, -2.48, 3.1, -3.1, 2.59, -2.59, 2.58, -2.58, 2.62, -2.61, 2.56, -2.59, 2.55, -2.21, 3.1, -3.1, 2.59, -2.59, 2.58, -2.58, 2.61, -2.6, 2.6, -2.48, 2.62, -2.66], "structure": {"cell_A": [[5.26, 0.0, 0.0], [0.0, 7.383, 0.0], [0.0, 0.0, 35.84]], "symbols": "Ru Ru Ru Ru Si Si Ru Ru Ru Ru Si Si Ru Ru Ru Ru Si Si Ru Ru Ru Ru Si Si Ru Ru Ru Ru Si Si Ru Ru Ru Ru Si Si Cr Cr Cr Cr Cr Cr Cr Cr Cr Cr Cr Cr Cr Cr Cr Cr Cr Cr Cr Cr Cr Cr Cr Cr Cr Cr Cr Cr Cr Cr Cr Cr Cr Cr Cr Cr", "substrate_atoms": 36, "positions_from_the_learned_potential_A": [[0.08, 5.8, 6.93], [2.71, 5.28, 6.93], [0.93, 3.07, 6.83], [3.56, 0.62, 6.83], [1.03, 0.62, 6.85], [3.66, 3.07, 6.85], [5.18, 1.59, 8.88], [2.55, 2.1, 8.88], [4.41, 4.21, 8.81], [1.77, 6.87, 8.81], [4.19, 6.74, 8.8], [1.56, 4.34, 8.8], [0.1, 5.84, 10.81], [2.73, 5.24, 10.81], [0.86, 3.22, 10.84], [3.49, 0.47, 10.84], [1.08, 0.74, 10.83], [3.71, 2.96, 10.83], [5.16, 1.56, 12.82], [2.54, 2.14, 12.82], [4.4, 4.18, 12.82], [1.77, 6.89, 12.82], [4.21, 6.65, 12.83], [1.57, 4.43, 12.83], [0.1, 5.83, 14.8], [2.74, 5.24, 14.82], [0.89, 3.21, 14.82], [3.49, 0.49, 14.82], [1.06, 0.74, 14.77], [3.73, 2.96, 14.8], [5.19, 1.58, 16.86], [2.55, 2.07, 16.84], [4.41, 4.2, 16.84], [1.69, 6.84, 16.78], [4.14, 6.66, 16.78], [1.65, 4.34, 16.83], [0.89, 6.81, 29.01], [0.01, 1.89, 29.01], [4.39, 0.66, 26.98], [1.76, 0.66, 26.98], [0.89, 6.81, 24.96], [0.01, 1.89, 24.96], [4.39, 0.66, 22.93], [1.76, 0.66, 22.93], [0.89, 6.81, 20.9], [0.01, 1.89, 20.9], [4.39, 0.66, 18.87], [1.76, 0.66, 18.87], [2.64, 1.89, 29.01], [1.76, 4.35, 29.01], [0.89, 3.12, 26.98], [3.52, 3.12, 26.98], [2.64, 1.89, 24.96], [1.76, 4.35, 24.96], [0.89, 3.12, 22.93], [3.52, 3.12, 22.93], [2.64, 1.89, 20.9], [1.76, 4.35, 20.9], [0.89, 3.12, 18.87], [3.52, 3.12, 18.87], [4.39, 4.35, 29.01], [3.52, 6.81, 29.01], [2.64, 5.58, 26.98], [0.01, 5.58, 26.98], [4.39, 4.35, 24.96], [3.52, 6.81, 24.96], [2.64, 5.58, 22.93], [0.01, 5.58, 22.93], [4.39, 4.35, 20.9], [3.52, 6.81, 20.9], [2.64, 5.58, 18.87], [0.01, 5.58, 18.87]], "relaxed_positions_A": [[0.08, 5.8, 6.93], [2.71, 5.28, 6.93], [0.93, 3.07, 6.83], [3.56, 0.62, 6.83], [1.03, 0.62, 6.85], [3.66, 3.07, 6.85], [5.18, 1.59, 8.88], [2.55, 2.1, 8.88], [4.41, 4.21, 8.81], [1.77, 6.87, 8.81], [4.19, 6.74, 8.8], [1.56, 4.34, 8.8], [0.1, 5.84, 10.81], [2.73, 5.24, 10.81], [0.86, 3.22, 10.84], [3.49, 0.47, 10.84], [1.08, 0.74, 10.83], [3.71, 2.96, 10.83], [5.18, 1.57, 12.81], [2.56, 2.11, 12.81], [4.4, 4.17, 12.81], [1.77, 6.89, 12.81], [4.22, 6.66, 12.83], [1.59, 4.4, 12.83], [0.08, 5.8, 14.79], [2.72, 5.24, 14.79], [0.89, 3.19, 14.83], [3.5, 0.49, 14.84], [1.04, 0.72, 14.76], [3.72, 2.96, 14.8], [5.23, 1.55, 16.84], [2.56, 2.08, 16.87], [4.4, 4.21, 16.82], [1.73, 6.84, 16.74], [4.17, 6.68, 16.81], [1.63, 4.35, 16.82], [0.88, 6.82, 29.14], [0.01, 1.89, 29.14], [4.39, 0.66, 27.11], [1.76, 0.66, 27.11], [0.88, 6.82, 25.08], [0.01, 1.89, 25.08], [4.39, 0.66, 23.02], [1.76, 0.66, 23.02], [0.89, 6.81, 20.95], [-0.01, 1.9, 20.96], [4.3, 0.66, 18.95], [1.67, 0.71, 18.92], [2.64, 1.89, 29.14], [1.76, 4.35, 29.14], [0.88, 3.12, 27.11], [3.51, 3.12, 27.11], [2.64, 1.89, 25.08], [1.76, 4.35, 25.08], [0.88, 3.13, 23.02], [3.51, 3.13, 23.02], [2.62, 1.9, 20.97], [1.78, 4.35, 20.94], [0.87, 3.13, 18.89], [3.51, 3.1, 18.89], [4.39, 4.35, 29.14], [3.51, 6.82, 29.14], [2.64, 5.59, 27.11], [0.01, 5.59, 27.11], [4.39, 4.35, 25.08], [3.51, 6.82, 25.08], [2.64, 5.58, 23.01], [0.01, 5.58, 23.01], [4.4, 4.36, 20.95], [3.51, 6.81, 20.95], [2.74, 5.58, 18.86], [0.09, 5.59, 18.87]], "largest_force_eV_per_A": 0.046}, "run_times": ["structure search with the learned potential PET-MAD and D3 (72 atoms): 290 s on 16 vCPUs (AMD EPYC).", "r²SCAN+rVV10 relaxation of a slab in our DFT code, 3 runs (36 to 72 atoms): 43 to 323 s each on 16 vCPUs (AMD EPYC, Intel Xeon).", "r²SCAN+rVV10 single point of a slab in our DFT code, 3 runs (36 to 72 atoms): 23 to 277 s each on 16 vCPUs (AMD EPYC, Intel Xeon)."]}